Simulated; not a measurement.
{"formula": "NbFeGa", "space_group": "P-62m", "property": "altermagnetism and spin splitting", "method": {"name": "r²SCAN", "program": "dft", "known_error": "Its classing of a given order agreed with a second analysis for all 137 antiferromagnets in our tests, so it is as sure as the calculated order and structure."}, "notes": ["The remaining notes are on the crystal's structure and ground state.", "r²SCAN puts the magnetic metals Cr, Fe and Co too low in energy beside many of their compounds, so one that has been made can seem unstable, most of all where that element is among its competing phases.", "r²SCAN can give a metal moments that are too large, or that the real one lacks, and can choose the wrong order."], "caution": "The crystal's structure or ground state is in some doubt; see the notes after the results.", "structure": {"cell": {"a": 7.048, "c": 3.032}, "sites": [["Nb", "3f", 0.3777, 0, 0], ["Fe", "1a", 0, 0, 0], ["Fe", "2d", "1/3", "2/3", 0.5], ["Ga", "3g", 0.7137, 0, 0.5]], "relaxed_in": "r²SCAN", "starting_structure": "a calculated one from the Alexandria database"}, "values": {"is_altermagnet": false, "largest_spin_moment_within_a_sphere_μB": 2.23}, "ground_state": {"method": "r²SCAN", "program": "dft", "energy_above_hull_meV_per_atom": 142, "magnetic_order": "antiferromagnetic"}, "notes_on_the_results": {"notes": ["In the calculated order, spins are opposed in all of the Fe1–Fe1 pairs at 3.03 Å and in all of the Fe2–Fe2 pairs at 3.03 Å. An element's sites are numbered as they come in the structure. The real crystal's pattern can be another.", "It isn't an altermagnet, since a translation takes one spin's atoms to the other's, which makes the two spins' bands the same at every k-point. None of the orders that were searched is one.", "The remaining notes are on the crystal's structure and ground state.", "In its magnetic order, a distortion shifts atoms by up to 0.07 Å, which is averaged out in the structure that is given."]}}